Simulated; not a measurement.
{"formula": "GeBr2F10", "space_group": "P2_1/c", "property": "Seebeck coefficient against doping and temperature", "of": {"carriers": "holes"}, "method": {"name": "Boltzmann equation at a constant relaxation time, on r²SCAN's bands with spin–orbit coupling and without rVV10", "program": "The DFT code and BoltzTraP2 26.3.1", "known_error": "In our only tests with gaps over 1 eV in r²SCAN, on three oxides and TiCoSb, whose gaps reach 2.2 eV, it fell short of all 14 measured coefficients, typically by a third. Our checks add no k-points between the lines that a note describes, so a value can occasionally be off by several times what they show, above all where many bands cross near an edge, as in a supercell."}, "notes": ["Each mass is that of one parabolic band with as many holes and the same conductivity or Seebeck coefficient.", "The values without an axis are for grains of all orientations side by side. In so low a symmetry the axes are the conductivity's principal ones, which are found anew at each doping and temperature.", "While one sign of carrier conducts, the coefficient depends on how the relaxation time changes with energy, and not on its length. The second set of values has scattering in proportion to the density of states, which in doped crystals missed measurements by more, nearly always falling short, and sometimes had the wrong sign.", "Doping only moves the Fermi level in the static crystal's bands, which is crude at 10²¹ per cm³. Phonon drag and polarons are left out, and whether the crystal can be so doped or so heated isn't calculated.", "The remaining notes are on the crystal's structure and ground state.", "The gap of a halide in r²SCAN+rVV10 is typically 25 to 35% too narrow, by our tests."], "caution": "Some of these results are doubtful; see the notes after them.", "structure": {"cell": {"a": 5.045, "b": 12.551, "c": 6.46, "beta": 115.41}, "sites": [["Ge", "2a", 0, 0, 0], ["Br", "4e", 0.317, 0.1374, 0.6628], ["F", "4e", 0.0104, 0.1823, 0.4226], ["F", "4e", -0.0093, 0.0403, 0.7229], ["F", "4e", 0.2873, 0.5979, 0.5358], ["F", "4e", 0.2692, 0.0951, 0.1425], ["F", "4e", 0.4469, 0.7141, 0.9101]], "relaxed_in": "r²SCAN+rVV10", "starting_structure": "a calculated one from the Materials Project"}, "values": {"net_doping_per_cm3": [1e+18, 1e+19, 1e+20, 1e+21], "seebeck_coefficient_microvolt_per_K": {"300 K": [782, 584, 386, 194], "600 K": [836, 638, 440, 240], "900 K": [850, 652, 453, 252]}, "seebeck_coefficient_with_scattering_by_density_of_states_microvolt_per_K": {"300 K": [726, 527, 330, 140], "600 K": [809, 610, 412, 215], "900 K": [836, 638, 439, 240]}, "seebeck_coefficient_by_axis_microvolt_per_K": {"best conducting": {"300 K": [777, 579, 381, 187], "600 K": [832, 634, 435, 236], "900 K": [849, 650, 452, 251]}, "second": {"300 K": [804, 606, 408, 217], "600 K": [849, 651, 452, 252], "900 K": [855, 657, 458, 256]}, "third": {"300 K": [null, null, null, null], "600 K": [null, null, null, null], "900 K": [null, null, null, null]}}, "conductivity_over_relaxation_time_1e18_per_ohm_m_s": {"300 K": [0.0015, 0.015, 0.15, 1.3], "600 K": [0.00081, 0.0081, 0.08, 0.75], "900 K": [0.00055, 0.0055, 0.055, 0.52]}, "conductivity_over_relaxation_time_by_axis_1e18_per_ohm_m_s": {"best conducting": {"300 K": [0.0032, 0.031, 0.31, 2.7], "600 K": [0.0016, 0.016, 0.16, 1.4], "900 K": [0.0011, 0.011, 0.1, 0.99]}, "second": {"300 K": [0.0012, 0.012, 0.12, 1.1], "600 K": [0.00074, 0.0074, 0.074, 0.7], "900 K": [0.00052, 0.0052, 0.052, 0.5]}, "third": {"300 K": [null, null, null, null], "600 K": [null, null, null, null], "900 K": [null, null, null, null]}}, "fermi_level_below_the_valence_band_top_eV": {"300 K": [-0.18, -0.12, -0.06, 0.0], "600 K": [-0.43, -0.31, -0.19, -0.07], "900 K": [-0.68, -0.5, -0.32, -0.14]}, "conductivity_mass_in_electron_masses": {"300 K": [18, 18, 18, 21], "600 K": [35, 35, 35, 38], "900 K": [51, 51, 52, 54]}, "seebeck_mass_in_electron_masses": {"300 K": [9.4, 9.3, 9.3, 9.1], "600 K": [7.1, 7.1, 7.1, 6.7], "900 K": [5.3, 5.3, 5.3, 5.0]}, "highest_power_factor_over_relaxation_time_1e10_W_per_m_K2_s": {"300 K": 5.1, "600 K": 4.3, "900 K": 3.3}, "doping_at_that_power_factor_per_cm3": {"300 K": 1e+21, "600 K": 1e+21, "900 K": 1e+21}, "seebeck_coefficient_at_that_power_factor_microvolt_per_K": {"300 K": 194, "600 K": 240, "900 K": 252}, "gap_of_these_bands_eV": 3.56}, "ground_state": {"method": "r²SCAN+rVV10", "program": "dft", "energy_above_hull_meV_per_atom": 0, "magnetic_order": "none"}, "notes_on_the_results": {"notes": ["The holes are so heavy that they may hop rather than move in bands, which the calculation assumes.", "The bands have a gap of 3.56 eV, against a gap of 3.57 eV without spin–orbit coupling.", "The sums count the calculated bands' states within 1.2 eV of the band edges, with BoltzTraP2's limit on the Fermi function's argument (fd._FD_XMAX) set to 60. For the second set, our script finds the mean squared velocity at each energy in bins of 0.005 meV, on up to eight randomly shifted k-meshes.", "BoltzTraP2 interpolated the bands from 450 k-points that symmetry leaves distinct, and misses further points near the edges by about 1 meV. The crystal's lattice planes lie up to 12.6 Å apart, so each k-point near a band edge was put on a line of 16 across the zone, at right angles to those planes. As a check, the sums were repeated with lines of half as many, and with a Fourier series that is smoother from one line to the next, each time with other random shifts. That changes the given tables of Seebeck coefficients and conductivities by 3% or less, with a coefficient's size taken as at least 86 μV/K and at most 500. Any that it changes by over 5%, or doesn't give, is null, as is an axis's coefficient wherever its conductivity is. So is any mass or power factor that rests on one, or itself changes by over 10%, or whose best doping isn't settled.", "The highest power factor is sought among the dopings of 10¹⁷ to 10²¹ per cm³ that give the coefficient the carriers' own sign, and leave the Fermi level within 0.5 eV of the gap. At 300, 600 and 900 K it is still rising at one of those limits."]}, "run_times": {"this_property": ["r²SCAN single point (26 atoms, 24 k-points): 16 s on 4 vCPUs (AMD EPYC).", "r²SCAN single point (26 atoms, 96 k-points): 14 s on 16 vCPUs (AMD EPYC).", "r²SCAN single point with band energies, 3 runs (26 atoms, 24 k-points): from 8 s (bands at 21 k-points) to 14 s (bands at 78 k-points) on 16 vCPUs (AMD EPYC), summing to 30 s.", "r²SCAN+SOC single point with band energies, 3 runs (26 atoms, 24 k-points): from 20 s (bands at 40 k-points) to 74 s (bands at 83 k-points) on 16 vCPUs, summing to 2.0 min.", "r²SCAN+SOC single point with band energies, 2 runs (26 atoms, 24 k-points, bands at 184 k-points): 4.0 to 4.8 min each on 16 vCPUs (Intel Xeon).", "BoltzTraP2, band interpolation and Boltzmann transport, 3 runs (26 atoms, 14 bands): from 18 s (248 irreducible k-points) to 37 s (450 irreducible k-points) on 4 vCPUs (AMD EPYC), summing to 82 s.", "Together these used 3.2 vCPU-hours."]}}